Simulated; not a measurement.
{"title": "Selective deposition: MoCl₅ [molybdenum pentachloride] on a layer of the inhibitor Si(nPr)(OMe)₃ [trimethoxy(propyl)silane] on bare Mo(110)", "layer": {"each_molecule_binds_by": "Si(nPr)(OMe)₃ → SiC₅H₁₃O₂* + CH₂O* + ½ H₂", "molecules_in_the_full_cell": 3, "molecules_per_nm2": 2.0, "note": "The layer is taken as given here, whether or not it would form and last at a process's temperature."}, "notation": "A star marks what is bound to the surface, and an inhibitor's group is written as its formula in square brackets.", "series": [{"series": "Selective deposition: MoCl₅ [molybdenum pentachloride] on a layer of Si(nPr)(OMe)₃ [trimethoxy(propyl)silane] on each surface", "what_changes": "the surface"}, {"series": "Selective deposition: each precursor on a layer of Si(nPr)(OMe)₃ [trimethoxy(propyl)silane] on bare Mo(110)", "what_changes": "the precursor"}, {"series": "Selective deposition: MoCl₅ [molybdenum pentachloride] on a layer of each inhibitor on bare Mo(110)", "what_changes": "the inhibitor"}], "method": {"slab": "The slab was cut from the bulk crystal, with 4 atomic layers. The lowest 2 are held at the bulk's places. Its pattern was then repeated in a wider cell. Learned potentials proposed the layer's packing. For this record DFT relaxed all but the 44 held atoms of the slab's 163 (Mo₈₈Si₃C₁₈H₄₅O₉), in a periodic cell of 12.96 by 13.34 Å at 117° (1.54 nm²) that is 27.5 Å high. Those atoms and that height are the full layer's.", "dft": "Plane-wave PAW DFT, with a cutoff of 540 eV (around which the plane waves fade out), a 2×2 mesh of k-points shifted from Γ by 0.5 and 0.5 of a step, Gaussian smearing of 0.2 eV and a dipole correction. Each gas is one molecule in a box, at the same cutoff. Structures were converged on r²SCAN+rVV10's own forces, to 0.05 eV/Å, or at worst 0.1, unless a doubt says otherwise, by our optimiser, in which a learned potential only chooses the next point. Each energy is then a single point with a search for lower electronic states, magnetic ones included. The values in optB88-vdW and rev-vdW-DF2 are such single points on r²SCAN+rVV10's structures, and not those methods' own minima or saddles.", "search": "The structures were proposed by the potential PET-MAD (PET-MAD-S 1.6, learned from r²SCAN without spin), with D3(BJ) added. For binding, the whole precursor was dropped on the layer from up to 32 starts, and the lowest were briefly annealed with the layer. A reaction's own start counts as bound too, unless the potential's way in to it has a hump that would hinder it. A lower start behind such a hump is noted, or listed as a reaction if it binds by over 1.8 eV. Each search's energies count from the lowest, in DFT, of a few forms of the layer alone, among them any lower one that it had itself made. These reactions were searched, unless a note says otherwise: the sort that is fastest on the clean face and up to two others, at the roomiest places that the layer leaves, and the likeliest of a few sorts of attack on the inhibitor. For each, the precursor was lowered into the layer from up to 32 starts, held with its bonds half made, and annealed. The lowest structures were climbed to saddles, or scanned along those bonds. Where the top was low, the precursor was also drawn back out by stages, to look for a higher point on its way in. DFT then converged the best path's top and its products, but didn't follow the path between them. A saddle has a negative curvature in DFT along the reacting bonds, and may have soft unstable motions besides. Where none was reached, the top is a structure that springs held, without the springs' energy, which can lie above or below the true saddle. Where the way in has a top too, the values are for the one whose free energy at 500 K is estimated to be higher, and each rate takes whichever is higher by its own method and temperature. A second learned potential also annealed some of the best structures, and its structure is used where DFT found that clearly lower. A lower pose or path, or another reaction altogether, may exist.", "states": "All of these are r²SCAN+rVV10's, unless a key names another method. An atom's number is its place in the cell, and a bonded neighbour is any atom within about 1.3 times the sum of the covalent radii, which at a saddle can be a mere contact. Energies count from the surface before the step, with any arriving gas far away. Atoms' moments are Hirshfeld's. The dipole is the whole cell's, and is positive where its positive end is on top. The room above a site is the mean distance to the inhibitors' nearest heavy atom from points 1.5, 3 and 4.5 Å above it, each counted up to 6 Å. Positions are those of the precursor and the atoms that hold it, with the vacuum along +z.", "rates": "Rates are by transition-state theory, from each named method's energies on r²SCAN+rVV10's structures, with a value for each temperature. The spread is the range of the methods' logarithms. rev-vdW-DF2 and optB88-vdW are close kin, so their agreement shows little. Gases are ideal, with their translation, rigid rotation, symmetry number and spin. Vibrations from the clean face are r²SCAN+rVV10's harmonic ones for the same sort of state without the inhibitor, so they leave out any entropy that crowding takes. Estimated vibrations come from a rule of ours, which turns a gas's rigid motions into soft vibrations and is fitted to calculated ones, so their prefactors are only typical ones. On 919 calculated states, most of them outside that fit, it misses the free energy's thermal part by 12% on average (about 13-fold in a rate at 280 °C), and by far more with bulky ligands, so it's shifted to match a like calculated state where there is one. Every site is taken to cover 0.2 nm², to match the calculated one, to ignore its neighbours and to trap each molecule that strikes it while it's empty. Desorption follows from that by detailed balance. “At once” marks a constant over kT/h, about 10¹³ s⁻¹, where this theory fails and no spread is given. A reaction's rate is how fast an unreacted site is converted for good, if that were its only reaction. A product can fall back until its by-product leaves, or until a further step uses it up, which is assumed to take a second. Only the time that a site spends unreacted is counted, so a rate can exceed that step's. A reaction with no barrier, whose product lies below the bound molecule, is taken straight from the gas, with no wait as that molecule, so its rate is an upper limit. The rate includes the wait for a molecule, so it can't exceed the collisions, and methods that all reach that limit may still differ on the barrier. Tunnelling, other conformers and a weakly bound molecule's free gliding are left out, so the spread isn't the whole error. These are single steps on an ideal face, and not rates of growth."}, "known_errors": ["This method's transition states missed our check against measurements: r²SCAN+rVV10 put 18 of 19, mostly of small molecules on silicon and metals, lower against the gas than experiments do, and was off by 0.38 eV on average (76% of their mean size, or 3.7 decades in a rate at 250 °C), and rev-vdW-DF2 by 0.30 eV (59%). A second check judged r²SCAN+rVV10's mean errors by pass marks that we fixed beforehand. Its measurements are mostly of small molecules, and its desorptions mostly of weakly bound ones, near 200 K. The 55 free-energy barriers to desorption from metals were 22% off, mostly too high, which passes, but is no better than guessing one value for all (rev-vdW-DF2 was 30% off, mostly too low, and misses). Without Au and Ag r²SCAN+rVV10's error is 32%, which would miss. The 31 on bare oxides and graphite were 18% off, which passes (rev-vdW-DF2 was 29% off, and misses). The 20 prefactors of desorption were 1.5 decades off, mostly too high, which only just passes, but is no better than guessing one value for all. The 16 free-energy barriers to a first reaction on metals were 26% off, mostly too low, which misses (rev-vdW-DF2 was 26% off, mostly too low, and misses). The 14 free-energy barriers to a layer's decomposition on metals were 51% off, mostly too high, which misses, and is no better than guessing one value for all (rev-vdW-DF2 was 50% off, and misses). The worst was four times too high, in a perfect layer that left its fragments no free site, and 3 more layers gave no value. The 10 chances that a precursor reacts at a collision were 4.2 decades off, too high in 8, which misses, and is no better than guessing one value for all (rev-vdW-DF2 was 4.0 decades off, too high in 8, and misses). About half of those references are our estimates from the dose that saturates a face, whereas the calculation is for its best site. The 12 chances that H₂ or CH₄ reacts at a collision with a metal were 1.6 decades off, too high in 12, which passes (rev-vdW-DF2 was 1.0 decades off, too high in 10, and passes). The 43 full layers' densities were 27% off, which misses. On metals the outcome was right for 42 of 43 molecules that react on heating, and 18 of 27 that leave whole, which misses. Another 5 of its slowest cases hadn't ended. No rate was checked for a precursor of Mo, Ru or Hf, on a native oxide, or for any precursor on a layer.", "The layer is one packing in a small periodic cell, on an ideal slab, and a missing molecule repeats in every cell. A real layer has a range of gaps, and boundaries and dirt, and can spread aside to make room. A co-reactant can also change it, as by hydrolysing a silane's remaining ligands. So these numbers don't say whether a real film grows. No barrier in a layer has been checked against a measurement.", "Forty cases on layers were searched again, from another seed and with twice the effort. In r²SCAN+rVV10, 76 bound states moved by 0.06 eV on average (5% of the binding), and three were lower by 0.2 to 0.9 eV. 126 reactions' tops moved by 0.15 eV (13% of their mean distance from the gas's level): 12 were lower by 0.2 to 1.3 eV, and 14 higher by 0.2 to 1.0. So the fastest rate at 250 °C moved over a hundredfold on 17 of 75 faces. Both searches share their potentials and their rules for sites, and can miss the same path.", "Outside the rates, energies are electronic ones, extrapolated to no smearing, with no zero-point, thermal or entropy terms and no spin–orbit coupling. They hold for this slab and coverage, and the slab's size wasn't varied for this case.", "These are calculated steps on ideal slabs, and no forecast of whether or where a film grows, even where the methods agree. A rule that we built on such steps called 22 of 50 published cases of selective deposition rightly (44%), where always saying “no selectivity” gets 25."], "on_the_full_layer": {"the_layer_alone": {"room_above_the_roomiest_site_Å": 2.8, "work_function_eV": 2.99, "dipole_e_Å": 1.58}, "binding": {"doubts": ["Some of these results are doubtful; see the notes after them."], "value": {"quantity": "adsorption energy of the whole precursor, which is negative where it binds", "eV": {"r²SCAN+rVV10": -2.21, "optB88-vdW": -2.07, "rev-vdW-DF2": -1.77}, "agreement": "The slab's 3 methods with dispersion agree on the sign, and span 0.44 eV, or 20% of r²SCAN+rVV10's value."}, "held_by": "the charge that it has traded with the surface, with no bond or hydrogen bond, going by distances", "shortest_distances_Å": {"its Cl to an inhibitor's C": 3.07}, "height_of_its_Mo_above_the_undisturbed_layer's_highest_heavy_atom_Å": 1.0, "bader_charge_of_the_bound_molecule_e": -0.87, "notes_on_the_results": {"doubts": ["The bound precursor is partly or wholly an ion, with no bond to the face or the layer. Such ions repel, so this binding holds only for about one to a cell, and doesn't show that they would fill the sites. No hybrid checked that transfer of charge, which semilocal functionals tend to overstate."]}}, "reactions": [{"sort": "scission of its Mo–Cl bond", "equation": "MoCl₅ → MoCl₄* + Cl*", "outcome": "The learned potential found no barrier to the change of bonds, and DFT didn't test that.", "doubts": ["Some of these results are doubtful; see the notes after them."], "values": [{"quantity": "reaction energy with all the products on the surface, from the layer and the gas apart", "eV": {"r²SCAN+rVV10": -4.13, "optB88-vdW": -3.53, "rev-vdW-DF2": -3.59}, "agreement": "The slab's 3 methods with dispersion agree on the sign, and span 0.60 eV, or 15% of r²SCAN+rVV10's value."}], "states": [{"state": "the products on the surface", "energy_eV": -4.13, "lengths_Å": {"Mo164–Cl165": 3.25, "Mo164–Mo86": 2.7, "Cl165–Mo81": 2.42}, "height_of_its_Mo_above_the_undisturbed_layer's_highest_heavy_atom_Å": -3.2, "bonded_neighbours_Å": {"Mo81": "Cl165 2.42, 11 Mo at 2.61 to 3.30", "Mo86": "Cl166 2.46, 11 Mo at 2.58 to 3.11", "Mo164": "Cl169 2.36, Cl167 2.39, Cl168 2.46, Cl166 2.49, Mo81 2.67, Mo86 2.70, Mo85 3.16", "Cl165": "Mo81 2.42, Mo76 2.44, Mo77 2.52"}, "bader_charges_e": {"Mo81": 0.23, "Mo86": 0.15, "Mo164": 1.06, "Cl165": -0.6}, "moments_muB": {"cell": 0.91, "Mo81": -0.1, "Mo86": -0.08, "Mo164": 0.95, "Cl165": 0.0}, "work_function_eV": 3.62, "dipole_e_Å": 1.04}], "positions_Å": {"the products on the surface": "Mo68 -2.66 -0.59 12.59; Mo76 5.37 1.19 12.66; Mo77 4.95 -1.75 12.80; Mo81 2.58 0.55 12.75; Mo85 0.43 2.77 12.72; Mo86 0.04 0.00 12.51; Mo87 -0.48 -2.74 12.74; Mo88 -2.23 2.13 12.59; Mo164 1.06 0.61 14.94; Cl165 4.21 0.02 14.45; Cl166 -0.91 -0.89 14.60; Cl167 2.23 2.09 16.41; Cl168 -0.76 2.27 14.86; Cl169 1.87 -1.12 16.31"}, "notes_on_the_results": {"doubts": ["The search moved inhibitors by up to 2.9 Å across the face, and the energies include that. No barrier to those moves was calculated, so the layer may block more than this shows."]}}], "not_searched": ["No further reaction was searched, since in the learned potential the precursor reacts freely with the face itself."], "rates": {"celsius": [250, 400, 550], "gas_pressure_Pa": 10, "log10_collisions_with_a_site_per_second": [4.1, 4.1, 4.0], "the_whole_molecule": {"vibrations": "estimated", "entropy_of_adsorption_J_per_mol_K_at_400_C_and_1_bar": -172, "desorption": {"log10_prefactor_per_second_at_400_C": 16.8, "arrhenius_activation_energy_eV_at_400_C": {"r²SCAN+rVV10": 2.07, "rev-vdW-DF2": 1.63, "optB88-vdW": 1.93}, "log10_rate_constant_per_second": {"r²SCAN+rVV10": [-3.1, 1.4, 4.2], "rev-vdW-DF2": [1.1, 4.7, 6.9], "optB88-vdW": [-1.7, 2.4, 5.0], "spread": [4.2, 3.3, 2.7]}}, "log10_share_of_sites_taken_if_it_did_not_react": {"r²SCAN+rVV10": [0.0, 0.0, -0.4], "rev-vdW-DF2": [0.0, -0.7, -2.8], "optB88-vdW": [0.0, 0.0, -1.0], "spread": [0.0, 0.7, 2.4]}}, "reactions": [{"equation": "MoCl₅ → MoCl₄* + Cl*", "note": "No barrier was found on the path to its product, so its rate is an upper limit.", "vibrations": "from the clean face and estimated", "log10_chance_that_a_colliding_molecule_reacts_before_it_leaves": {"r²SCAN+rVV10": [0.0, 0.0, 0.0], "rev-vdW-DF2": [0.0, 0.0, 0.0], "optB88-vdW": [0.0, 0.0, 0.0], "spread": [0.0, 0.0, 0.0]}, "log10_rate_per_site_per_second": {"r²SCAN+rVV10": [4.1, 4.1, 4.0], "rev-vdW-DF2": [4.1, 4.1, 4.0], "optB88-vdW": [4.1, 4.1, 4.0], "spread": [0.0, 0.0, 0.0]}}]}}, "on_the_layer_with_one_molecule_missing": {"the_layer_alone": {"room_above_the_roomiest_site_Å": 3.9, "work_function_eV": 3.28, "dipole_e_Å": 1.34}, "binding": {"doubts": ["Some of these results are doubtful; see the notes after them."], "value": {"quantity": "adsorption energy of the whole precursor, which is negative where it binds", "eV": {"r²SCAN+rVV10": -7.05, "optB88-vdW": -6.53, "rev-vdW-DF2": -6.55}, "agreement": "The slab's 3 methods with dispersion agree on the sign, and span 0.52 eV, or 7% of r²SCAN+rVV10's value."}, "held_by": "bonding of its Mo to the face's Mo and bonding of its Cl to the face's Mo", "shortest_distances_Å": {"its Mo to the face's Mo": 2.53}, "height_of_its_Mo_above_the_undisturbed_layer's_highest_heavy_atom_Å": -3.2, "bader_charge_of_the_bound_molecule_e": -2.09, "notes": ["In optB88-vdW the atoms' moments differ much from r²SCAN+rVV10's in the bound precursor.", "In rev-vdW-DF2 the atoms' moments differ much from r²SCAN+rVV10's in the bound precursor."], "notes_on_the_results": {"doubts": ["The search took the layer to a lower form. Relaxed alone in r²SCAN+rVV10, it lies 0.23 eV lower for the bound precursor, and that energy counts from it. No barrier to the layer's change was calculated."]}}, "reactions": [{"sort": "scission of its Mo–Cl bond", "equation": "MoCl₅ → MoCl₄* + Cl*", "outcome": "DFT converged a saddle, which in the learned potential leads from the whole precursor to the products. On the way in between the inhibitors, the potential found no hump that lay above both its own top of the reaction and a level 1.1 eV under the gas.", "values": [{"quantity": "energy of the saddle, from the layer and the gas apart", "eV": {"r²SCAN+rVV10": -6.91, "optB88-vdW": -6.36, "rev-vdW-DF2": -6.37}, "agreement": "The slab's 3 methods with dispersion agree on the sign, and span 0.55 eV, or 8% of r²SCAN+rVV10's value."}, {"quantity": "barrier, from the bound precursor to the saddle", "eV": {"r²SCAN+rVV10": 0.13, "optB88-vdW": 0.17, "rev-vdW-DF2": 0.19}, "agreement": "The slab's 3 methods with dispersion span 0.06 eV, or 46% of r²SCAN+rVV10's value."}, {"quantity": "reaction energy with all the products on the surface, from the layer and the gas apart", "eV": {"r²SCAN+rVV10": -7.22, "optB88-vdW": -6.56, "rev-vdW-DF2": -6.6}, "agreement": "The slab's 3 methods with dispersion agree on the sign, and span 0.66 eV, or 9% of r²SCAN+rVV10's value."}], "notes": ["In optB88-vdW the atoms' moments differ much from r²SCAN+rVV10's in the reaction's top and the products on the surface.", "In rev-vdW-DF2 the atoms' moments differ much from r²SCAN+rVV10's in the reaction's top and the products on the surface."], "states": [{"state": "the reaction's top", "energy_eV": -6.91, "lengths_Å": {"Mo139–Cl140": 3.24, "Cl140–Mo67": 2.48}, "height_of_its_Mo_above_the_undisturbed_layer's_highest_heavy_atom_Å": -3.2, "bonded_neighbours_Å": {"Mo67": "Cl140 2.48, 11 Mo at 2.62 to 3.45", "Mo139": "Cl144 2.37, Cl143 2.41, Cl142 2.48, Cl141 2.58, Mo87 2.48, Mo69 2.63, Mo68 3.25, Mo67 3.45", "Cl140": "Mo67 2.48, Mo83 2.51"}, "bader_charges_e": {"Mo67": 0.2, "Mo139": 1.05, "Cl140": -0.64}, "moments_muB": {"cell": 0.64, "Mo67": -0.01, "Mo139": 0.7, "Cl140": 0.0}, "work_function_eV": 3.85, "dipole_e_Å": 0.85}, {"state": "the products on the surface", "energy_eV": -7.22, "lengths_Å": {"Mo139–Cl140": 3.88, "Cl140–Mo67": 2.48}, "height_of_its_Mo_above_the_undisturbed_layer's_highest_heavy_atom_Å": -3.2, "bonded_neighbours_Å": {"Mo67": "Cl140 2.48, 10 Mo at 2.60 to 3.14", "Mo139": "Cl144 2.37, Cl143 2.37, Cl142 2.48, Cl141 2.61, Mo87 2.45, Mo69 2.62, Mo68 3.22", "Cl140": "Mo83 2.47, Mo67 2.48, Mo84 2.54"}, "bader_charges_e": {"Mo67": 0.19, "Mo139": 1.0, "Cl140": -0.63}, "moments_muB": {"cell": 0.63, "Mo67": 0.0, "Mo139": 0.67, "Cl140": 0.0}, "work_function_eV": 3.63, "dipole_e_Å": 1.04}]}, {"sort": "the reaction of a pose as DFT relaxed it", "equation": "MoCl₅ → its products* (Mo–Cl parted)", "outcome": "A pose that the learned potential had reached from the gas, with springs keeping the precursor whole, reacted as DFT relaxed it. No barrier before that pose was searched for.", "values": [{"quantity": "reaction energy with all the products on the surface, from the layer and the gas apart", "eV": {"r²SCAN+rVV10": -7.41, "optB88-vdW": -6.8, "rev-vdW-DF2": -6.87}, "agreement": "The slab's 3 methods with dispersion agree on the sign, and span 0.61 eV, or 8% of r²SCAN+rVV10's value."}], "states": [{"state": "the products on the surface", "energy_eV": -7.41, "height_of_its_Mo_above_the_undisturbed_layer's_highest_heavy_atom_Å": -3.4, "bonded_neighbours_Å": {"Mo139": "Cl140 2.41, Cl143 2.42, Cl141 2.65, Cl144 2.89, Mo87 2.43, Mo82 2.53, Mo83 2.69"}, "bader_charges_e": {"Mo139": 0.8}, "work_function_eV": 3.84, "dipole_e_Å": 0.84}], "positions_Å": {"the products on the surface": "Mo67 6.02 6.38 12.61; Mo68 4.27 11.33 12.58; Mo69 3.76 8.53 12.60; Mo77 11.90 10.28 12.70; Mo78 11.41 7.59 12.59; Mo81 9.57 12.46 12.65; Mo82 9.23 9.73 12.58; Mo83 8.71 7.07 12.66; Mo86 6.94 11.92 12.61; Mo87 6.45 9.20 12.69; Mo139 7.94 8.80 14.56; Cl140 7.64 9.03 16.94; Cl141 8.32 11.43 14.68; Cl142 4.71 9.78 14.55; Cl143 7.40 6.45 14.73; Cl144 10.82 9.06 14.66"}}], "not_searched": ["No further reaction was searched, since in the learned potential the precursor reacts freely with the face itself."], "note_on_the_rates": "The bound precursor hardly leaves at these temperatures, so its metal is taken up however slowly it then reacts.", "rates": {"celsius": [250, 400, 550], "gas_pressure_Pa": 10, "log10_collisions_with_a_site_per_second": [4.1, 4.1, 4.0], "the_whole_molecule": {"vibrations": "estimated", "entropy_of_adsorption_J_per_mol_K_at_400_C_and_1_bar": -195, "desorption": {"log10_prefactor_per_second_at_400_C": 18.1, "arrhenius_activation_energy_eV_at_400_C": {"r²SCAN+rVV10": 6.91, "rev-vdW-DF2": 6.41, "optB88-vdW": 6.4}, "log10_rate_constant_per_second": {"r²SCAN+rVV10": [-48.5, -33.7, -24.3], "rev-vdW-DF2": [-43.8, -30.0, -21.2], "optB88-vdW": [-43.6, -29.8, -21.1], "spread": [4.9, 3.9, 3.2]}}, "log10_share_of_sites_taken_if_it_did_not_react": {"r²SCAN+rVV10": [0.0, 0.0, 0.0], "rev-vdW-DF2": [0.0, 0.0, 0.0], "optB88-vdW": [0.0, 0.0, 0.0], "spread": [0.0, 0.0, 0.0]}}, "reactions": [{"equation": "MoCl₅ → MoCl₄* + Cl*", "note": "By r²SCAN+rVV10 at 250 °C its product mostly falls back, so its rate rests on the assumed further step, and would be higher if that is quicker, as when its parts move apart on the metal or one of them desorbs.", "vibrations": "from the clean face and estimated", "over_its_transition_state_from_the_bound_molecule": {"log10_prefactor_per_second_at_400_C": 13.2, "log10_rate_constant_per_second": {"r²SCAN+rVV10": [11.4, 11.8, 12.0], "rev-vdW-DF2": [10.9, 11.4, 11.7], "optB88-vdW": [11.0, 11.5, 11.8], "spread": [0.5, 0.4, 0.3]}}, "log10_rate_per_site_per_second_if_it_were_the_only_reaction": {"r²SCAN+rVV10": [1.6, 1.3, 1.0], "rev-vdW-DF2": [0.5, 0.4, 0.3], "optB88-vdW": [0.3, 0.2, 0.2], "spread": [1.3, 1.1, 0.8]}}, {"equation": "MoCl₅ → its products* (Mo–Cl parted)", "note": "No barrier was found on the path to its product, so its rate is an upper limit.", "vibrations": "estimated", "log10_chance_that_a_colliding_molecule_reacts_before_it_leaves": {"r²SCAN+rVV10": [0.0, 0.0, 0.0], "rev-vdW-DF2": [0.0, 0.0, 0.0], "optB88-vdW": [0.0, 0.0, 0.0], "spread": [0.0, 0.0, 0.0]}, "log10_rate_per_site_per_second_if_it_were_the_only_reaction": {"r²SCAN+rVV10": [4.1, 4.1, 4.0], "rev-vdW-DF2": [4.1, 4.1, 4.0], "optB88-vdW": [4.1, 4.1, 4.0], "spread": [0.0, 0.0, 0.0]}}]}}, "run_times": ["annealing of the layer with the learned potential PET-MAD and D3(BJ), 2 runs (138 to 163 atoms): 267 to 391 s each on 16 vCPUs (Intel Xeon).", "search for the precursor's poses on the layer with the learned potential PET-MAD and D3(BJ), 2 runs (144 to 169 atoms): 752 to 878 s each on 16 vCPUs (Intel Xeon).", "search for the precursor's reaction in the layer with the learned potential PET-MAD and D3(BJ), 2 runs (144 to 169 atoms): 2,093 to 3,207 s each on 16 vCPUs (Intel Xeon).", "r²SCAN+rVV10 relaxation of a molecule in the DFT code, with the learned potential PET-MAD choosing the steps (6 atoms): 104 s on 8 vCPUs (AMD EPYC).", "r²SCAN+rVV10 single point of a molecule in the DFT code, with a search for lower electronic states (6 atoms): 59 s on 8 vCPUs (AMD EPYC).", "r²SCAN+rVV10 relaxation, with the learned potential PET-MAD choosing the steps, 7 runs (144 to 169 atoms): 484 to 3,109 s each on 32 vCPUs (AMD EPYC, Intel Xeon).", "anneals by molecular dynamics, and relaxations with a learned potential, and not DFT, 3 runs (144 to 169 atoms): 73 to 128 s each on one shared H100.", "r²SCAN+rVV10 single point, with a search for lower electronic states, 6 runs (144 to 169 atoms): 345 to 784 s each on 32 vCPUs (AMD EPYC, Intel Xeon).", "r²SCAN+rVV10 relaxation, with the learned potential PET-MAD choosing the steps, 6 runs (138 to 163 atoms): 183 to 661 s each on 16 vCPUs (AMD EPYC, Intel Xeon).", "r²SCAN+rVV10 single point, with a search for lower electronic states, 3 runs (138 to 163 atoms): 1,666 to 4,170 s each on 16 vCPUs (Intel Xeon).", "rev-vdW-DF2 single point, with a search for lower electronic states, 4 runs (138 to 163 atoms): 550 to 1,254 s each on 16 vCPUs (AMD EPYC, Intel Xeon).", "optB88-vdW single point, with a search for lower electronic states, 4 runs (138 to 163 atoms): 540 to 924 s each on 16 vCPUs (AMD EPYC, Intel Xeon).", "rev-vdW-DF2 single point of a molecule in the DFT code, with a search for lower electronic states (6 atoms): 35 s on 8 vCPUs (AMD EPYC).", "optB88-vdW single point of a molecule in the DFT code, with a search for lower electronic states (6 atoms): 36 s on 8 vCPUs (AMD EPYC).", "rev-vdW-DF2 single point, with a search for lower electronic states, 5 runs (144 to 169 atoms): 248 to 826 s each on 32 vCPUs (AMD EPYC, Intel Xeon).", "optB88-vdW single point, with a search for lower electronic states, 5 runs (144 to 169 atoms): 268 to 1,175 s each on 32 vCPUs (AMD EPYC, Intel Xeon).", "r²SCAN+rVV10 search for a saddle in the DFT code, with the learned potential PET-MAD choosing the steps (144 atoms): 2,884 s on 32 vCPUs (Intel Xeon)."]}